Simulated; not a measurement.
{"material": "amorphous Zn₀.₆Ti₀.₄O₁.₄ on 4H-SiC", "family": "amorphous insulators on GaN and silicon carbide", "design": {"channel": "4H-SiC", "host": "Zn", "guest": "Ti", "share": 0.4, "nitrogen": 0}, "what": "one periodic stack of amorphous Zn₀.₆Ti₀.₄O₁.₄ and 4H-SiC(0001), with two interfaces", "formula": "Ti18Zn27C120H24O75Si120", "method": "Quenched from the melt with the learned potential PET-MAD, and partly relaxed in r²SCAN with the channel's inner planes held. The barriers use this stack's line-up, HSE06 edges for the channel, and dielectric-dependent PBE0 edges for the vibrating glass. The channel is two mirrored halves, whose backs are capped with hydrogen and face each other across a gap.", "check_against_measurements": {"summary": "Barriers for holes were compared with 18 photoemission values from three groups, mostly of simple oxides on GaN. A change of insulator within one group's values was 0.63 eV off, against 1.03 eV for predicting no change, but among the metal oxides alone it was hardly better than predicting no change. Barriers for electrons failed the same check (1.6 eV off, no better than no change), and oxynitrides, the interface's own dipole and the other properties are unchecked.", "properties": {"barrier for holes": {"bar": "missed, with an error in a change of 0.63 eV, where 0.5 was allowed and predicting no change gives 1.03", "least_change_taken_as_resolved": "0.65 eV"}}, "failed": {"barrier for electrons": "an error in a change of 1.63 eV, against a bar of 0.50 and 1.60 for predicting no change"}}, "known_limit": "Against 12 measured cases on GaN and SiC, ten of this method's conduction edges were within about 0.8 eV, as often high as low. MgO's was about 3 eV too low, and that of an oxide of Al and Ti 1.5 eV too high. So a change in the barrier for electrons between insulators was no better than predicting none.", "caveats": ["By our own rule, a cell is partly crystallised if its cations' strongest Bragg peak is over half a perfect crystal's. Glassy ones have 0.15 to 0.4 of it, and some lie between.", "The hybrid's gaps of these glasses can miss those of real films by about 2 eV either way. Silica's is 9.9 eV against a measured 8.9 (Afanas'ev and Stesmans, 2000), and MgO's barriers on GaN are 2.3 eV for holes and 0.1 for electrons, against a measured 1.2 and 2.8 (Supardan and colleagues, 2019)."], "quench_ps": 13.8, "partly_crystallised": false, "strongest_bragg_peak_of_the_cations": 0.248, "barriers_ev": {"electrons": -0.437, "holes": 2.102}, "r2scan_gap_at_one_k_point_ev": 1.664, "largest_force_left_ev_angstrom": 0.124, "structure_from_learned_potential": {"lattice_angstrom": [[9.228, 5.328, 0.0], [-9.228, 5.328, 0.0], [0.0, 0.0, 45.353]], "sites_fractional": [["Si", 0.9992, 0.5007, 0.6047], ["Si", 0.168, 0.8357, 0.6061], ["Si", 0.0029, 0.0006, 0.6026], ["Si", 0.1701, 0.337, 0.6042], ["Si", 0.3371, 0.6713, 0.6036], ["Si", 0.3341, 0.1675, 0.6058], ["Si", 0.5052, 0.5048, 0.6049], ["Si", 0.6687, 0.8367, 0.6041], ["Si", 0.5029, 0.0024, 0.6048], ["Si", 0.6714, 0.3351, 0.6038], ["Si", 0.8332, 0.6714, 0.6046], ["Si", 0.8366, 0.1662, 0.6041], ["C", 0.1668, 0.6676, 0.591], ["C", 0.3353, 0.0029, 0.5912], ["C", 0.17, 0.1692, 0.5908], ["C", 0.3374, 0.5028, 0.5905], ["C", 0.5035, 0.8369, 0.5901], ["C", 0.5015, 0.3346, 0.5916], ["C", 0.6675, 0.6701, 0.59], ["C", 0.8353, 0.0008, 0.59], ["C", 0.6708, 0.1682, 0.5905], ["C", 0.835, 0.5042, 0.5908], ["C", 0.0015, 0.8338, 0.5905], ["C", 0.0014, 0.3344, 0.5905], ["Si", 0.1664, 0.6669, 0.5492], ["Si", 0.3335, 0.0006, 0.5494], ["Si", 0.1677, 0.1671, 0.5489], ["Si", 0.3342, 0.5005, 0.5489], ["Si", 0.5005, 0.8339, 0.5487], ["Si", 0.4999, 0.3332, 0.5493], ["Si", 0.6664, 0.6672, 0.5487], ["Si", 0.8332, 0.9999, 0.5485], ["Si", 0.6673, 0.1668, 0.5489], ["Si", 0.8338, 0.5011, 0.549], ["Si", 0.0003, 0.833, 0.5489], ["Si", 0.0001, 0.3336, 0.5489], ["C", 0.1667, 0.5, 0.535], ["C", 0.3333, 0.8333, 0.535], ["C", 0.1667, 1.0, 0.535], ["C", 0.3333, 0.3333, 0.535], ["C", 0.5, 0.6667, 0.535], ["C", 0.5, 0.1667, 0.535], ["C", 0.6667, 0.5, 0.535], ["C", 0.8333, 0.8333, 0.535], ["C", 0.6667, 1.0, 0.535], ["C", 0.8333, 0.3333, 0.535], ["C", 0.0, 0.6667, 0.535], ["C", 0.0, 0.1667, 0.535], ["Si", 0.1667, 0.5, 0.4932], ["Si", 0.3333, 0.8333, 0.4932], ["Si", 0.1667, 1.0, 0.4932], ["Si", 0.3333, 0.3333, 0.4932], ["Si", 0.5, 0.6667, 0.4932], ["Si", 0.5, 0.1667, 0.4932], ["Si", 0.6667, 0.5, 0.4932], ["Si", 0.8333, 0.8333, 0.4932], ["Si", 0.6667, 1.0, 0.4932], ["Si", 0.8333, 0.3333, 0.4932], ["Si", 0.0, 0.6667, 0.4932], ["Si", 0.0, 0.1667, 0.4932], ["C", 0.1667, 0.6667, 0.4793], ["C", 0.3333, 0.0, 0.4793], ["C", 0.1667, 0.1667, 0.4793], ["C", 0.3333, 0.5, 0.4793], ["C", 0.5, 0.8333, 0.4793], ["C", 0.5, 0.3333, 0.4793], ["C", 0.6667, 0.6667, 0.4793], ["C", 0.8333, 0.0, 0.4793], ["C", 0.6667, 0.1667, 0.4793], ["C", 0.8333, 0.5, 0.4793], ["C", 0.0, 0.8333, 0.4793], ["C", 0.0, 0.3333, 0.4793], ["Si", 0.1667, 0.6667, 0.4377], ["Si", 0.3333, 0.0, 0.4377], ["Si", 0.1667, 0.1667, 0.4377], ["Si", 0.3333, 0.5, 0.4377], ["Si", 0.5, 0.8333, 0.4377], ["Si", 0.5, 0.3333, 0.4377], ["Si", 0.6667, 0.6667, 0.4377], ["Si", 0.8333, 0.0, 0.4377], ["Si", 0.6667, 0.1667, 0.4377], ["Si", 0.8333, 0.5, 0.4377], ["Si", 0.0, 0.8333, 0.4377], ["Si", 0.0, 0.3333, 0.4377], ["C", 1.0, 0.5, 0.4239], ["C", 0.1667, 0.8333, 0.4239], ["C", 0.0, 0.0, 0.4239], ["C", 0.1667, 0.3333, 0.4239], ["C", 0.3333, 0.6667, 0.4239], ["C", 0.3333, 0.1667, 0.4239], ["C", 0.5, 0.5, 0.4239], ["C", 0.6667, 0.8333, 0.4239], ["C", 0.5, 1.0, 0.4239], ["C", 0.6667, 0.3333, 0.4239], ["C", 0.8333, 0.6667, 0.4239], ["C", 0.8333, 0.1667, 0.4239], ["Si", 1.0, 0.5, 0.3822], ["Si", 0.1667, 0.8333, 0.3822], ["Si", 0.0, 0.0, 0.3822], ["Si", 0.1667, 0.3333, 0.3822], ["Si", 0.3333, 0.6667, 0.3822], ["Si", 0.3333, 0.1667, 0.3822], ["Si", 0.5, 0.5, 0.3822], ["Si", 0.6667, 0.8333, 0.3822], ["Si", 0.5, 1.0, 0.3822], ["Si", 0.6667, 0.3333, 0.3822], ["Si", 0.8333, 0.6667, 0.3822], ["Si", 0.8333, 0.1667, 0.3822], ["C", 0.1667, 0.6667, 0.3683], ["C", 0.3333, 0.0, 0.3683], ["C", 0.1667, 0.1667, 0.3683], ["C", 0.3333, 0.5, 0.3683], ["C", 0.5, 0.8333, 0.3683], ["C", 0.5, 0.3333, 0.3683], ["C", 0.6667, 0.6667, 0.3683], ["C", 0.8333, 0.0, 0.3683], ["C", 0.6667, 0.1667, 0.3683], ["C", 0.8333, 0.5, 0.3683], ["C", 0.0, 0.8333, 0.3683], ["C", 0.0, 0.3333, 0.3683], ["H", 0.1667, 0.6667, 0.3447], ["H", 0.3333, 0.0, 0.3447], ["H", 0.1667, 0.1667, 0.3447], ["H", 0.3333, 0.5, 0.3447], ["H", 0.5, 0.8333, 0.3447], ["H", 0.5, 0.3333, 0.3447], ["H", 0.6667, 0.6667, 0.3447], ["H", 0.8333, 0.0, 0.3447], ["H", 0.6667, 0.1667, 0.3447], ["H", 0.8333, 0.5, 0.3447], ["H", 0.0, 0.8333, 0.3447], ["H", 0.0, 0.3333, 0.3447], ["Si", 0.9975, 0.499, 0.0003], ["Si", 0.165, 0.8364, 1.0], ["Si", 0.9974, 0.9997, 0.0007], ["Si", 0.1649, 0.3358, 0.0005], ["Si", 0.3341, 0.6687, 0.9992], ["Si", 0.3361, 0.1701, 0.0002], ["Si", 0.4993, 0.5018, 0.0003], ["Si", 0.6678, 0.8364, 0.0007], ["Si", 0.4969, 0.9985, 0.9981], ["Si", 0.6677, 0.337, 0.0], ["Si", 0.8342, 0.6681, 0.0013], ["Si", 0.8339, 0.1661, 0.0001], ["C", 0.1658, 0.668, 0.0128], ["C", 0.3334, 0.0011, 0.0136], ["C", 0.1664, 0.168, 0.0132], ["C", 0.3325, 0.5015, 0.014], ["C", 0.5001, 0.8351, 0.0136], ["C", 0.5011, 0.3361, 0.0143], ["C", 0.6669, 0.6686, 0.0138], ["C", 0.8328, 0.0012, 0.0148], ["C", 0.6653, 0.1665, 0.0123], ["C", 0.8335, 0.5015, 0.0146], ["C", 0.9995, 0.8347, 0.0147], ["C", 0.9981, 0.3334, 0.0144], ["Si", 0.1666, 0.6669, 0.055], ["Si", 0.3336, 0.0001, 0.0552], ["Si", 0.1667, 0.1669, 0.0552], ["Si", 0.3332, 0.5003, 0.0554], ["Si", 0.4999, 0.8338, 0.0552], ["Si", 0.5002, 0.3338, 0.0556], ["Si", 0.6666, 0.667, 0.0556], ["Si", 0.8332, 0.0003, 0.0559], ["Si", 0.6661, 0.1663, 0.0548], ["Si", 0.8334, 0.5001, 0.0558], ["Si", 0.0001, 0.8336, 0.0558], ["Si", 0.9996, 0.3333, 0.0557], ["C", 0.1667, 0.5, 0.0693], ["C", 0.3333, 0.8333, 0.0693], ["C", 0.1667, 1.0, 0.0693], ["C", 0.3333, 0.3333, 0.0693], ["C", 0.5, 0.6667, 0.0693], ["C", 0.5, 0.1667, 0.0693], ["C", 0.6667, 0.5, 0.0693], ["C", 0.8333, 0.8333, 0.0693], ["C", 0.6667, 1.0, 0.0693], ["C", 0.8333, 0.3333, 0.0693], ["C", 0.0, 0.6667, 0.0693], ["C", 0.0, 0.1667, 0.0693], ["Si", 0.1667, 0.5, 0.111], ["Si", 0.3333, 0.8333, 0.111], ["Si", 0.1667, 1.0, 0.111], ["Si", 0.3333, 0.3333, 0.111], ["Si", 0.5, 0.6667, 0.111], ["Si", 0.5, 0.1667, 0.111], ["Si", 0.6667, 0.5, 0.111], ["Si", 0.8333, 0.8333, 0.111], ["Si", 0.6667, 1.0, 0.111], ["Si", 0.8333, 0.3333, 0.111], ["Si", 0.0, 0.6667, 0.111], ["Si", 0.0, 0.1667, 0.111], ["C", 0.1667, 0.6667, 0.1249], ["C", 0.3333, 0.0, 0.1249], ["C", 0.1667, 0.1667, 0.1249], ["C", 0.3333, 0.5, 0.1249], ["C", 0.5, 0.8333, 0.1249], ["C", 0.5, 0.3333, 0.1249], ["C", 0.6667, 0.6667, 0.1249], ["C", 0.8333, 0.0, 0.1249], ["C", 0.6667, 0.1667, 0.1249], ["C", 0.8333, 0.5, 0.1249], ["C", 0.0, 0.8333, 0.1249], ["C", 0.0, 0.3333, 0.1249], ["Si", 0.1667, 0.6667, 0.1666], ["Si", 0.3333, 0.0, 0.1666], ["Si", 0.1667, 0.1667, 0.1666], ["Si", 0.3333, 0.5, 0.1666], ["Si", 0.5, 0.8333, 0.1666], ["Si", 0.5, 0.3333, 0.1666], ["Si", 0.6667, 0.6667, 0.1666], ["Si", 0.8333, 0.0, 0.1666], ["Si", 0.6667, 0.1667, 0.1666], ["Si", 0.8333, 0.5, 0.1666], ["Si", 0.0, 0.8333, 0.1666], ["Si", 0.0, 0.3333, 0.1666], ["C", 1.0, 0.5, 0.1803], ["C", 0.1667, 0.8333, 0.1803], ["C", 0.0, 0.0, 0.1803], ["C", 0.1667, 0.3333, 0.1803], ["C", 0.3333, 0.6667, 0.1803], ["C", 0.3333, 0.1667, 0.1803], ["C", 0.5, 0.5, 0.1803], ["C", 0.6667, 0.8333, 0.1803], ["C", 0.5, 1.0, 0.1803], ["C", 0.6667, 0.3333, 0.1803], ["C", 0.8333, 0.6667, 0.1803], ["C", 0.8333, 0.1667, 0.1803], ["Si", 1.0, 0.5, 0.2221], ["Si", 0.1667, 0.8333, 0.2221], ["Si", 0.0, 0.0, 0.2221], ["Si", 0.1667, 0.3333, 0.2221], ["Si", 0.3333, 0.6667, 0.2221], ["Si", 0.3333, 0.1667, 0.2221], ["Si", 0.5, 0.5, 0.2221], ["Si", 0.6667, 0.8333, 0.2221], ["Si", 0.5, 1.0, 0.2221], ["Si", 0.6667, 0.3333, 0.2221], ["Si", 0.8333, 0.6667, 0.2221], ["Si", 0.8333, 0.1667, 0.2221], ["C", 0.1667, 0.6667, 0.236], ["C", 0.3333, 0.0, 0.236], ["C", 0.1667, 0.1667, 0.236], ["C", 0.3333, 0.5, 0.236], ["C", 0.5, 0.8333, 0.236], ["C", 0.5, 0.3333, 0.236], ["C", 0.6667, 0.6667, 0.236], ["C", 0.8333, 0.0, 0.236], ["C", 0.6667, 0.1667, 0.236], ["C", 0.8333, 0.5, 0.236], ["C", 0.0, 0.8333, 0.236], ["C", 0.0, 0.3333, 0.236], ["H", 0.1667, 0.6667, 0.2596], ["H", 0.3333, 0.0, 0.2596], ["H", 0.1667, 0.1667, 0.2596], ["H", 0.3333, 0.5, 0.2596], ["H", 0.5, 0.8333, 0.2596], ["H", 0.5, 0.3333, 0.2596], ["H", 0.6667, 0.6667, 0.2596], ["H", 0.8333, 0.0, 0.2596], ["H", 0.6667, 0.1667, 0.2596], ["H", 0.8333, 0.5, 0.2596], ["H", 0.0, 0.8333, 0.2596], ["H", 0.0, 0.3333, 0.2596], ["O", 0.1657, 0.8438, 0.6413], ["Zn", 0.1808, 0.2808, 0.7789], ["O", 0.8758, 0.0169, 0.8537], ["O", 0.1406, 0.4654, 0.9135], ["O", 0.2123, 0.6995, 0.8393], ["O", 0.8109, 0.2466, 0.7593], ["O", 0.7051, 0.6985, 0.8489], ["O", 0.0631, 0.8859, 0.7446], ["O", 0.6801, 0.4001, 0.7456], ["O", 0.4827, 0.9848, 0.9618], ["O", 0.5594, 0.2705, 0.6986], ["O", 0.8448, 0.8511, 0.9199], ["O", 0.3266, 0.3301, 0.9135], ["Ti", 0.5679, 0.7176, 0.8299], ["Zn", 0.172, 0.5225, 0.6569], ["Zn", 0.658, 0.1699, 0.9076], ["O", 0.9926, 0.1533, 0.7996], ["O", 0.6755, 0.8428, 0.6412], ["Zn", 0.0146, 0.2969, 0.7167], ["O", 0.9963, 0.8071, 0.811], ["O", 0.1569, 0.3479, 0.9645], ["Zn", 0.5232, 0.421, 0.786], ["O", 0.2204, 0.1479, 0.8669], ["O", 0.5054, 0.9992, 0.6404], ["Zn", 0.8297, 0.4344, 0.7764], ["Zn", 0.3248, 0.5106, 0.9383], ["Ti", 0.8963, 0.0381, 0.6644], ["Zn", 0.5207, 0.3319, 0.6596], ["Zn", 0.3746, 0.891, 0.8273], ["O", 0.4988, 0.5054, 0.9643], ["O", 0.6342, 0.9284, 0.7539], ["Ti", 0.1618, 0.1662, 0.9035], ["Ti", 0.7943, 0.0765, 0.7732], ["O", 0.5213, 0.3797, 0.8635], ["Ti", 0.9163, 0.1779, 0.8331], ["O", 0.7094, 0.8547, 0.7989], ["O", 0.2788, 0.8977, 0.7876], ["Zn", 0.6503, 0.224, 0.8285], ["O", 0.0372, 0.1592, 0.689], ["Ti", 0.6655, 0.2351, 0.7268], ["O", 0.815, 0.6829, 0.6404], ["Zn", 0.3356, 0.0174, 0.9409], ["O", 0.8469, 0.1583, 0.9639], ["Ti", 0.3592, 0.542, 0.7142], ["O", 0.6757, 0.8463, 0.9642], ["O", 0.1917, 0.504, 0.6973], ["Zn", 0.8691, 0.8735, 0.8252], ["Ti", 0.4098, 0.188, 0.8686], ["O", 0.9778, 0.9836, 0.9649], ["Zn", 0.3308, 0.9642, 0.6634], ["O", 0.1547, 0.0038, 0.9188], ["Zn", 0.3713, 0.0982, 0.7725], ["Zn", 0.4859, 0.8249, 0.6655], ["O", 0.7418, 0.1972, 0.8655], ["Zn", 0.7065, 0.5148, 0.8448], ["O", 0.0295, 0.6022, 0.7723], ["O", 0.3419, 0.6763, 0.6393], ["O", 0.842, 0.3502, 0.9175], ["O", 0.9808, 0.4822, 0.9642], ["Ti", 0.2139, 0.5251, 0.8383], ["O", 0.3426, 0.6734, 0.9635], ["O", 0.6821, 0.4008, 0.8071], ["O", 0.0031, 0.0073, 0.639], ["Zn", 0.2314, 0.2556, 0.6694], ["Ti", 0.679, 0.6832, 0.6655], ["O", 0.5258, 0.5132, 0.6415], ["Ti", 0.5693, 0.4404, 0.7171], ["O", 0.8424, 0.6692, 0.9649], ["O", 0.7661, 0.7588, 0.7485], ["O", 0.674, 0.9905, 0.9139], ["O", 0.6791, 0.3342, 0.6398], ["O", 0.2061, 0.4748, 0.8016], ["Ti", 0.5927, 0.7308, 0.7641], ["O", 0.8842, 0.5403, 0.8588], ["O", 0.4446, 0.0931, 0.8391], ["Zn", 0.6846, 0.9818, 0.87], ["O", 0.3506, 0.1779, 0.9646], ["Ti", 0.8342, 0.0038, 0.9368], ["O", 0.825, 0.8719, 0.6897], ["O", 0.4647, 0.1438, 0.9056], ["O", 0.39, 0.6876, 0.7472], ["O", 0.1569, 0.8509, 0.964], ["Zn", 0.9104, 0.3955, 0.8761], ["Ti", 0.0015, 0.8337, 0.937], ["Zn", 0.502, 0.8259, 0.939], ["O", 0.9233, 0.0614, 0.7455], ["O", 0.1746, 0.3469, 0.64], ["Ti", 0.8234, 0.5042, 0.936], ["O", 0.4941, 0.6559, 0.9143], ["Ti", 0.0876, 0.7978, 0.7768], ["O", 0.7513, 0.1328, 0.811], ["Zn", 0.8278, 0.3219, 0.6618], ["O", 0.5152, 0.5989, 0.7966], ["O", 0.381, 0.3793, 0.6988], ["Zn", 0.4523, 0.8916, 0.733], ["Zn", 0.4935, 0.3398, 0.9403], ["O", 0.9718, 0.6731, 0.9186], ["O", 0.8406, 0.1558, 0.641], ["O", 0.8239, 0.2627, 0.7019], ["Zn", 0.03, 0.6892, 0.8385], ["O", 0.51, 0.0924, 0.7473], ["O", 0.5103, 0.6757, 0.6904], ["Zn", 0.1891, 0.5569, 0.7642], ["O", 0.3407, 0.2468, 0.784], ["O", 0.5096, 0.5305, 0.7445], ["Ti", 0.9086, 0.9033, 0.7288], ["O", 0.1702, 0.3829, 0.7451], ["Zn", 0.6593, 0.6676, 0.9357], ["Ti", 0.0132, 0.3511, 0.9377], ["O", 0.0455, 0.3584, 0.8522], ["O", 0.3933, 0.5654, 0.8509], ["O", 0.9899, 0.1654, 0.9164], ["O", 0.702, 0.5717, 0.6935], ["O", 0.6752, 0.3548, 0.9642], ["O", 0.335, 0.1737, 0.6434], ["O", 0.6695, 0.4962, 0.9182], ["Zn", 0.4674, 0.5096, 0.8854], ["O", 0.5313, 0.8617, 0.843], ["O", 0.9903, 0.4868, 0.6409], ["O", 0.4032, 0.8974, 0.6942]]}, "structure_after_r2scan": {"lattice_angstrom": [[9.228, 5.328, 0.0], [-9.228, 5.328, 0.0], [0.0, 0.0, 45.353]], "sites_fractional": [["Si", 0.9982, 0.4987, 0.6046], ["Si", 0.1668, 0.8339, 0.6058], ["Si", 0.0014, 0.9991, 0.6023], ["Si", 0.1686, 0.3353, 0.6039], ["Si", 0.3354, 0.6691, 0.6034], ["Si", 0.3323, 0.1659, 0.6054], ["Si", 0.504, 0.5032, 0.6044], ["Si", 0.6673, 0.8343, 0.6039], ["Si", 0.5016, 0.0005, 0.6047], ["Si", 0.6696, 0.3333, 0.6038], ["Si", 0.8329, 0.6695, 0.6042], ["Si", 0.8352, 0.164, 0.6038], ["C", 0.1658, 0.6661, 0.591], ["C", 0.3344, 0.0013, 0.5911], ["C", 0.1682, 0.1676, 0.5906], ["C", 0.3363, 0.5012, 0.5905], ["C", 0.5022, 0.835, 0.5901], ["C", 0.5005, 0.3332, 0.5915], ["C", 0.6669, 0.6685, 0.5899], ["C", 0.8339, 0.9988, 0.5899], ["C", 0.6695, 0.1667, 0.5906], ["C", 0.8339, 0.5023, 0.5908], ["C", 0.0008, 0.8327, 0.5903], ["C", 0.0002, 0.3327, 0.5905], ["Si", 0.1661, 0.6665, 0.5492], ["Si", 0.3334, 0.0003, 0.5493], ["Si", 0.1674, 0.1669, 0.5488], ["Si", 0.3341, 0.5002, 0.5489], ["Si", 0.5004, 0.8336, 0.5487], ["Si", 0.4997, 0.333, 0.5492], ["Si", 0.6664, 0.667, 0.5486], ["Si", 0.833, 0.9996, 0.5484], ["Si", 0.6672, 0.1665, 0.5489], ["Si", 0.8337, 0.5007, 0.549], ["Si", 0.0002, 0.8328, 0.5488], ["Si", 0.9999, 0.3332, 0.5489], ["C", 0.1667, 0.5, 0.535], ["C", 0.3333, 0.8333, 0.535], ["C", 0.1667, 1.0, 0.535], ["C", 0.3333, 0.3333, 0.535], ["C", 0.5, 0.6667, 0.535], ["C", 0.5, 0.1667, 0.535], ["C", 0.6667, 0.5, 0.535], ["C", 0.8333, 0.8333, 0.535], ["C", 0.6667, 1.0, 0.535], ["C", 0.8333, 0.3333, 0.535], ["C", 0.0, 0.6667, 0.535], ["C", 0.0, 0.1667, 0.535], ["Si", 0.1667, 0.5, 0.4932], ["Si", 0.3333, 0.8333, 0.4932], ["Si", 0.1667, 1.0, 0.4932], ["Si", 0.3333, 0.3333, 0.4932], ["Si", 0.5, 0.6667, 0.4932], ["Si", 0.5, 0.1667, 0.4932], ["Si", 0.6667, 0.5, 0.4932], ["Si", 0.8333, 0.8333, 0.4932], ["Si", 0.6667, 1.0, 0.4932], ["Si", 0.8333, 0.3333, 0.4932], ["Si", 0.0, 0.6667, 0.4932], ["Si", 0.0, 0.1667, 0.4932], ["C", 0.1667, 0.6667, 0.4793], ["C", 0.3333, 0.0, 0.4793], ["C", 0.1667, 0.1667, 0.4793], ["C", 0.3333, 0.5, 0.4793], ["C", 0.5, 0.8333, 0.4793], ["C", 0.5, 0.3333, 0.4793], ["C", 0.6667, 0.6667, 0.4793], ["C", 0.8333, 0.0, 0.4793], ["C", 0.6667, 0.1667, 0.4793], ["C", 0.8333, 0.5, 0.4793], ["C", 0.0, 0.8333, 0.4793], ["C", 0.0, 0.3333, 0.4793], ["Si", 0.1667, 0.6667, 0.4377], ["Si", 0.3333, 0.0, 0.4377], ["Si", 0.1667, 0.1667, 0.4377], ["Si", 0.3333, 0.5, 0.4377], ["Si", 0.5, 0.8333, 0.4377], ["Si", 0.5, 0.3333, 0.4377], ["Si", 0.6667, 0.6667, 0.4377], ["Si", 0.8333, 0.0, 0.4377], ["Si", 0.6667, 0.1667, 0.4377], ["Si", 0.8333, 0.5, 0.4377], ["Si", 0.0, 0.8333, 0.4377], ["Si", 0.0, 0.3333, 0.4377], ["C", 1.0, 0.5, 0.4239], ["C", 0.1667, 0.8333, 0.4239], ["C", 0.0, 0.0, 0.4239], ["C", 0.1667, 0.3333, 0.4239], ["C", 0.3333, 0.6667, 0.4239], ["C", 0.3333, 0.1667, 0.4239], ["C", 0.5, 0.5, 0.4239], ["C", 0.6667, 0.8333, 0.4239], ["C", 0.5, 1.0, 0.4239], ["C", 0.6667, 0.3333, 0.4239], ["C", 0.8333, 0.6667, 0.4239], ["C", 0.8333, 0.1667, 0.4239], ["Si", 1.0, 0.5, 0.3822], ["Si", 0.1667, 0.8333, 0.3822], ["Si", 0.0, 0.0, 0.3822], ["Si", 0.1667, 0.3333, 0.3822], ["Si", 0.3333, 0.6667, 0.3822], ["Si", 0.3333, 0.1667, 0.3822], ["Si", 0.5, 0.5, 0.3822], ["Si", 0.6667, 0.8333, 0.3822], ["Si", 0.5, 1.0, 0.3822], ["Si", 0.6667, 0.3333, 0.3822], ["Si", 0.8333, 0.6667, 0.3822], ["Si", 0.8333, 0.1667, 0.3822], ["C", 0.1667, 0.6667, 0.3683], ["C", 0.3333, 0.0, 0.3683], ["C", 0.1667, 0.1667, 0.3683], ["C", 0.3333, 0.5, 0.3683], ["C", 0.5, 0.8333, 0.3683], ["C", 0.5, 0.3333, 0.3683], ["C", 0.6667, 0.6667, 0.3683], ["C", 0.8333, 0.0, 0.3683], ["C", 0.6667, 0.1667, 0.3683], ["C", 0.8333, 0.5, 0.3683], ["C", 0.0, 0.8333, 0.3683], ["C", 0.0, 0.3333, 0.3683], ["H", 0.1667, 0.6667, 0.3447], ["H", 0.3333, 0.0, 0.3447], ["H", 0.1667, 0.1667, 0.3447], ["H", 0.3333, 0.5, 0.3447], ["H", 0.5, 0.8333, 0.3447], ["H", 0.5, 0.3333, 0.3447], ["H", 0.6667, 0.6667, 0.3447], ["H", 0.8333, 0.0, 0.3447], ["H", 0.6667, 0.1667, 0.3447], ["H", 0.8333, 0.5, 0.3447], ["H", 0.0, 0.8333, 0.3447], ["H", 0.0, 0.3333, 0.3447], ["Si", 0.9962, 0.4965, 0.0001], ["Si", 0.1637, 0.8336, 1.0], ["Si", 0.9963, 0.9972, 0.0006], ["Si", 0.1641, 0.3338, 0.0004], ["Si", 0.333, 0.6666, 0.999], ["Si", 0.3345, 0.1674, 0.0001], ["Si", 0.4982, 0.4998, 0.0004], ["Si", 0.6669, 0.8339, 0.0008], ["Si", 0.4961, 0.9964, 0.9982], ["Si", 0.6664, 0.3346, 0.0], ["Si", 0.833, 0.6654, 0.0012], ["Si", 0.8331, 0.1638, 1.0], ["C", 0.1648, 0.6656, 0.0126], ["C", 0.3323, 0.999, 0.0135], ["C", 0.1653, 0.166, 0.0129], ["C", 0.3316, 0.4997, 0.0138], ["C", 0.4992, 0.833, 0.0134], ["C", 0.4998, 0.3338, 0.0141], ["C", 0.6661, 0.6664, 0.0138], ["C", 0.8321, 0.9992, 0.0147], ["C", 0.6648, 0.1648, 0.0121], ["C", 0.8327, 0.4994, 0.0144], ["C", 0.9983, 0.8324, 0.0145], ["C", 0.9974, 0.3316, 0.0142], ["Si", 0.1663, 0.6664, 0.055], ["Si", 0.3334, 0.9997, 0.0552], ["Si", 0.1664, 0.1666, 0.0552], ["Si", 0.3329, 0.5, 0.0554], ["Si", 0.4997, 0.8334, 0.0552], ["Si", 0.5, 0.3334, 0.0555], ["Si", 0.6665, 0.6666, 0.0556], ["Si", 0.833, 0.9999, 0.0558], ["Si", 0.666, 0.1659, 0.0548], ["Si", 0.8333, 0.4998, 0.0557], ["Si", 0.9998, 0.8332, 0.0558], ["Si", 0.9994, 0.3329, 0.0556], ["C", 0.1667, 0.5, 0.0693], ["C", 0.3333, 0.8333, 0.0693], ["C", 0.1667, 1.0, 0.0693], ["C", 0.3333, 0.3333, 0.0693], ["C", 0.5, 0.6667, 0.0693], ["C", 0.5, 0.1667, 0.0693], ["C", 0.6667, 0.5, 0.0693], ["C", 0.8333, 0.8333, 0.0693], ["C", 0.6667, 1.0, 0.0693], ["C", 0.8333, 0.3333, 0.0693], ["C", 0.0, 0.6667, 0.0693], ["C", 0.0, 0.1667, 0.0693], ["Si", 0.1667, 0.5, 0.111], ["Si", 0.3333, 0.8333, 0.111], ["Si", 0.1667, 1.0, 0.111], ["Si", 0.3333, 0.3333, 0.111], ["Si", 0.5, 0.6667, 0.111], ["Si", 0.5, 0.1667, 0.111], ["Si", 0.6667, 0.5, 0.111], ["Si", 0.8333, 0.8333, 0.111], ["Si", 0.6667, 1.0, 0.111], ["Si", 0.8333, 0.3333, 0.111], ["Si", 0.0, 0.6667, 0.111], ["Si", 0.0, 0.1667, 0.111], ["C", 0.1667, 0.6667, 0.1249], ["C", 0.3333, 0.0, 0.1249], ["C", 0.1667, 0.1667, 0.1249], ["C", 0.3333, 0.5, 0.1249], ["C", 0.5, 0.8333, 0.1249], ["C", 0.5, 0.3333, 0.1249], ["C", 0.6667, 0.6667, 0.1249], ["C", 0.8333, 0.0, 0.1249], ["C", 0.6667, 0.1667, 0.1249], ["C", 0.8333, 0.5, 0.1249], ["C", 0.0, 0.8333, 0.1249], ["C", 0.0, 0.3333, 0.1249], ["Si", 0.1667, 0.6667, 0.1666], ["Si", 0.3333, 0.0, 0.1666], ["Si", 0.1667, 0.1667, 0.1666], ["Si", 0.3333, 0.5, 0.1666], ["Si", 0.5, 0.8333, 0.1666], ["Si", 0.5, 0.3333, 0.1666], ["Si", 0.6667, 0.6667, 0.1666], ["Si", 0.8333, 0.0, 0.1666], ["Si", 0.6667, 0.1667, 0.1666], ["Si", 0.8333, 0.5, 0.1666], ["Si", 0.0, 0.8333, 0.1666], ["Si", 0.0, 0.3333, 0.1666], ["C", 1.0, 0.5, 0.1803], ["C", 0.1667, 0.8333, 0.1803], ["C", 0.0, 0.0, 0.1803], ["C", 0.1667, 0.3333, 0.1803], ["C", 0.3333, 0.6667, 0.1803], ["C", 0.3333, 0.1667, 0.1803], ["C", 0.5, 0.5, 0.1803], ["C", 0.6667, 0.8333, 0.1803], ["C", 0.5, 1.0, 0.1803], ["C", 0.6667, 0.3333, 0.1803], ["C", 0.8333, 0.6667, 0.1803], ["C", 0.8333, 0.1667, 0.1803], ["Si", 1.0, 0.5, 0.2221], ["Si", 0.1667, 0.8333, 0.2221], ["Si", 0.0, 0.0, 0.2221], ["Si", 0.1667, 0.3333, 0.2221], ["Si", 0.3333, 0.6667, 0.2221], ["Si", 0.3333, 0.1667, 0.2221], ["Si", 0.5, 0.5, 0.2221], ["Si", 0.6667, 0.8333, 0.2221], ["Si", 0.5, 1.0, 0.2221], ["Si", 0.6667, 0.3333, 0.2221], ["Si", 0.8333, 0.6667, 0.2221], ["Si", 0.8333, 0.1667, 0.2221], ["C", 0.1667, 0.6667, 0.236], ["C", 0.3333, 0.0, 0.236], ["C", 0.1667, 0.1667, 0.236], ["C", 0.3333, 0.5, 0.236], ["C", 0.5, 0.8333, 0.236], ["C", 0.5, 0.3333, 0.236], ["C", 0.6667, 0.6667, 0.236], ["C", 0.8333, 0.0, 0.236], ["C", 0.6667, 0.1667, 0.236], ["C", 0.8333, 0.5, 0.236], ["C", 0.0, 0.8333, 0.236], ["C", 0.0, 0.3333, 0.236], ["H", 0.1667, 0.6667, 0.2596], ["H", 0.3333, 0.0, 0.2596], ["H", 0.1667, 0.1667, 0.2596], ["H", 0.3333, 0.5, 0.2596], ["H", 0.5, 0.8333, 0.2596], ["H", 0.5, 0.3333, 0.2596], ["H", 0.6667, 0.6667, 0.2596], ["H", 0.8333, 0.0, 0.2596], ["H", 0.6667, 0.1667, 0.2596], ["H", 0.8333, 0.5, 0.2596], ["H", 0.0, 0.8333, 0.2596], ["H", 0.0, 0.3333, 0.2596], ["O", 0.1626, 0.8389, 0.641], ["Zn", 0.1678, 0.2573, 0.7778], ["O", 0.8615, 0.9931, 0.853], ["O", 0.1336, 0.4549, 0.9126], ["O", 0.2069, 0.678, 0.8387], ["O", 0.8063, 0.2291, 0.7583], ["O", 0.6976, 0.673, 0.8487], ["O", 0.0517, 0.8584, 0.7448], ["O", 0.6787, 0.3881, 0.7447], ["O", 0.4829, 0.9821, 0.9617], ["O", 0.5513, 0.2573, 0.6983], ["O", 0.8423, 0.8434, 0.9197], ["O", 0.3253, 0.3218, 0.9138], ["Ti", 0.5594, 0.6929, 0.8304], ["Zn", 0.171, 0.5191, 0.6569], ["Zn", 0.6528, 0.1567, 0.9079], ["O", 0.9816, 0.136, 0.7994], ["O", 0.6734, 0.8375, 0.6413], ["Zn", 0.0122, 0.2938, 0.7152], ["O", 0.9897, 0.7878, 0.8114], ["O", 0.156, 0.3451, 0.9642], ["Zn", 0.509, 0.3972, 0.7865], ["O", 0.2133, 0.1373, 0.8676], ["O", 0.5034, 0.9952, 0.6404], ["Zn", 0.8212, 0.4139, 0.7763], ["Zn", 0.3209, 0.5067, 0.9382], ["Ti", 0.8904, 0.03, 0.6642], ["Zn", 0.5139, 0.3268, 0.6595], ["Zn", 0.3683, 0.8699, 0.8272], ["O", 0.498, 0.503, 0.9643], ["O", 0.63, 0.9096, 0.7541], ["Ti", 0.1593, 0.1574, 0.9046], ["Ti", 0.7907, 0.0624, 0.7726], ["O", 0.5131, 0.358, 0.8633], ["Ti", 0.9028, 0.1558, 0.8331], ["O", 0.7, 0.8288, 0.7992], ["O", 0.2721, 0.8745, 0.7869], ["Zn", 0.6385, 0.2018, 0.8283], ["O", 0.0313, 0.1522, 0.6885], ["Ti", 0.6585, 0.2221, 0.7258], ["O", 0.8157, 0.6799, 0.6402], ["Zn", 0.3327, 0.0102, 0.9415], ["O", 0.8465, 0.1545, 0.9636], ["Ti", 0.3581, 0.5326, 0.7136], ["O", 0.675, 0.8415, 0.9642], ["O", 0.1875, 0.4925, 0.6973], ["Zn", 0.8597, 0.8495, 0.8257], ["Ti", 0.3996, 0.167, 0.8687], ["O", 0.9765, 0.9795, 0.9646], ["Zn", 0.3272, 0.9478, 0.6635], ["O", 0.1516, 0.9923, 0.9183], ["Zn", 0.3615, 0.0742, 0.7718], ["Zn", 0.4889, 0.8202, 0.6649], ["O", 0.7342, 0.1771, 0.8648], ["Zn", 0.6989, 0.4896, 0.8452], ["O", 0.0219, 0.5805, 0.7732], ["O", 0.3399, 0.673, 0.6392], ["O", 0.8355, 0.3391, 0.9174], ["O", 0.9773, 0.477, 0.9638], ["Ti", 0.2067, 0.5022, 0.8388], ["O", 0.3405, 0.6695, 0.9631], ["O", 0.6699, 0.3785, 0.8065], ["O", 0.9986, 0.0021, 0.6388], ["Zn", 0.2237, 0.2461, 0.6686], ["Ti", 0.6795, 0.6753, 0.665], ["O", 0.526, 0.5127, 0.6411], ["Ti", 0.5639, 0.4273, 0.717], ["O", 0.8399, 0.6643, 0.9645], ["O", 0.7533, 0.7343, 0.7479], ["O", 0.6704, 0.9795, 0.9139], ["O", 0.6745, 0.3315, 0.6399], ["O", 0.2007, 0.4539, 0.8022], ["Ti", 0.5853, 0.7123, 0.7647], ["O", 0.8783, 0.5139, 0.857], ["O", 0.4319, 0.0712, 0.8385], ["Zn", 0.6734, 0.9609, 0.8707], ["O", 0.347, 0.1726, 0.9642], ["Ti", 0.834, 0.9967, 0.9372], ["O", 0.8216, 0.862, 0.6897], ["O", 0.4572, 0.1235, 0.9046], ["O", 0.3832, 0.6718, 0.7477], ["O", 0.1539, 0.8445, 0.9638], ["Zn", 0.9059, 0.3738, 0.8766], ["Ti", 0.9983, 0.8249, 0.9372], ["Zn", 0.502, 0.8218, 0.9398], ["O", 0.9188, 0.0382, 0.7458], ["O", 0.1722, 0.344, 0.6398], ["Ti", 0.8192, 0.4965, 0.9358], ["O", 0.4916, 0.6466, 0.9138], ["Ti", 0.0796, 0.7756, 0.7771], ["O", 0.7405, 0.1131, 0.8102], ["Zn", 0.8236, 0.3168, 0.6611], ["O", 0.5049, 0.5756, 0.7968], ["O", 0.3797, 0.3705, 0.6971], ["Zn", 0.4487, 0.8759, 0.7332], ["Zn", 0.4916, 0.3368, 0.9415], ["O", 0.9674, 0.6644, 0.918], ["O", 0.8376, 0.1502, 0.6408], ["O", 0.8179, 0.254, 0.701], ["Zn", 0.0254, 0.6694, 0.8386], ["O", 0.5049, 0.0765, 0.7467], ["O", 0.5055, 0.6665, 0.6904], ["Zn", 0.1837, 0.5378, 0.765], ["O", 0.329, 0.2238, 0.7813], ["O", 0.4981, 0.512, 0.7443], ["Ti", 0.8988, 0.8799, 0.7289], ["O", 0.1601, 0.3655, 0.7449], ["Zn", 0.6565, 0.6614, 0.9362], ["Ti", 0.0097, 0.3443, 0.9382], ["O", 0.0367, 0.3351, 0.852], ["O", 0.3863, 0.5411, 0.8512], ["O", 0.9867, 0.1575, 0.916], ["O", 0.6955, 0.5595, 0.6933], ["O", 0.6723, 0.3512, 0.964], ["O", 0.3312, 0.1719, 0.6427], ["O", 0.6649, 0.4887, 0.9175], ["Zn", 0.4665, 0.4935, 0.8863], ["O", 0.5241, 0.8396, 0.8428], ["O", 0.9886, 0.4834, 0.6409], ["O", 0.4036, 0.8869, 0.6943]]}, "definitions": "The barrier for holes is the channel's valence edge less the insulator's, and that for electrons is the insulator's conduction edge less the channel's. By our own rule, the glass's valence edge passes over one filled level for every 20 anions, which in oxides usually puts it 0.2 to 0.7 eV under the highest, and with nitrogen can put it further. Its conduction edge passes over up to as many empty levels that are spread over fewer than ten atoms.", "run_times": ["r²SCAN and HSE06 on the channel's crystal (8 atoms): 8 s on 16 vCPUs (Intel Xeon).", "melt, quench and vibrations of the glass with PET-MAD, 6 runs (120 atoms): 2,623 to 2,769 s each on 4 vCPUs (AMD EPYC).", "r²SCAN relaxation of the glass in the DFT code, 6 runs (120 atoms): 228 to 1,535 s each on 16 vCPUs (AMD EPYC, Intel Xeon).", "levels of the glass in the DFT code, once with HSE06 and twice with dielectric-dependent PBE0, 6 runs (120 atoms): 412 to 1,030 s each on 16 vCPUs (AMD EPYC, Intel Xeon).", "melt and quench of the insulator on the channel with PET-MAD, 10 runs (288 atoms): 1,038 to 1,662 s each on 16 vCPUs (AMD EPYC).", "r²SCAN relaxation of the stack in the DFT code, 10 runs (384 atoms): 211 to 889 s each on 16 vCPUs (AMD EPYC, Intel Xeon)."]}